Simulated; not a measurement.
{"material": "amorphous SiO₂/largely crystalline HfO₂ with an oxide layer of 50% Al and 50% Ce, at 10.9×10¹⁴ cations/cm²", "family": "thinner and thicker dipole layers between amorphous silica and largely crystalline hafnia", "design": {"dopant": "Al", "codopant": "Ce", "share": 50, "cations": 12}, "added_cations_1e14_per_cm2": {"Al": 5.44, "Ce": 5.44}, "method": "Learned potentials made this structure. NEP89 quenched the two films, and PET-MAD relaxed them, and then, with every mass set to 25 u, melted the middle of the stack at 5000 K, held it at 3200 K for 4.5 ps, cooled it to 1400 K in 9 ps and then to 100 K, and relaxed it. r²SCAN at 500 eV (PAW, Γ point, dipole correction) then relaxed it for up to 12 steps, towards 0.12 eV/Å. Atoms tagged 0 stayed where the potentials put them, and those tagged 2 moved as one body. The undoped stacks' and crystalline oxides' values were calculated beforehand in the DFT code, with the same PAW files. A threshold shift is the vacuum step of a blank, which is the same stack with a layer of HfO₂, less this stack's. The blank's layer has as many cations as this one. What HSE06 adds to the blank is taken from a blank with eight. No cell was tested for whether bonds still join the silica to the hafnia.", "check_against_measurements": "At this dose the method failed its check. With La, Al and Y, mean shifts from the blank were 0.37 V off, where predicting no shift gives 0.29, though the three came out in the measured order. From the stack with no layer, which wasn't the check's zero, they were 0.20 V off. The measured values were interpolated or scaled from other doses, and the other elements and quantities are unchecked at this one. Measured with Al alone, in other stacks: +40 mV for each 10¹⁴/cm² (Suarez-Segovia et al., IEEE Electron Device Letters), and +0.12 V for 0.56 nm of its oxide (Zheng et al., IEEE Transactions on Electron Devices, 2022). No measured shift was compared for Ce.", "limits": "There is no silicon channel, gate metal or fixed charge, and the layer was put at the interface by hand. The potentials have no explicit long-range electrostatics. PET-MAD's energies favour large dipoles more than r²SCAN's do, so it probably exaggerates differences between layers. The slab's free faces can set its gap. The melt's height is fixed by an assumed volume for each oxide, which the added thickness mostly repeats.", "note": "This is one small glass. Its step scatters from glass to glass by 0.6 to 1.2 V, depending on the layer, so only the mean of many is a prediction. A state's shares are as the DFT code divides it among the atoms, and another division would give other shares.", "zero_of_the_shifts": "The blank only adds HfO₂ to HfO₂, which should shift nothing, yet its vacuum step lies 0.41 ± 0.05 V from that of the stack with no layer, for an unknown cause. So the zero of these shifts is unsure by about that much, and those from the blank were mostly more negative than the measured ones.", "threshold_shift_of_all_cells_V": {"mean": -0.475, "standard_error": 0.065, "cells": 122, "mean_from_the_stack_with_no_layer": -0.058}, "r2SCAN": {"vacuum_step_hafnia_less_silica_eV": -2.013, "slab_gap_eV": 1.552, "highest_filled_state_shares": {"Si": 0.03, "O": 0.93, "Hf": 0.0, "Al": 0.0, "Ce": 0.03}, "lowest_empty_state_shares": {"Si": 0.0, "O": 0.04, "Hf": 0.0, "Al": 0.0, "Ce": 0.96}, "threshold_shift_V": -0.102, "largest_force_left_eV_per_angstrom": 0.102, "dopants": {"Al": {"effective_coordination_number": 3.89, "oxygen_bond_angstrom": 1.774, "share_of_its_oxygens_on_Si": 0.22, "share_of_its_oxygens_on_Hf": 0.5}, "Ce": {"effective_coordination_number": 5.1, "oxygen_bond_angstrom": 2.226, "share_of_its_oxygens_on_Si": 0.35, "share_of_its_oxygens_on_Hf": 0.61}}, "Si_O_Si_bridges": 40, "oxygens_on_one_Si": 17, "O_O_bonds": 0}, "structure_from_the_learned_potentials": {"cell_angstrom": [10.5, 10.5, 30.0], "elements": "Si O Si O Si O Si Si O O O Si O Si O O O Si O O O O Si O Si O O O O Si O O O O O O Si Si Si Si Si O O O O O Si O O O O O O O O O Si O O O Si Si O O O Si O Si O O Si Si O O Hf Hf O O Hf O Hf O O O O Hf Hf O Hf O Hf O O Hf O O O O O Hf O Hf O O O O Hf O O O O Hf O O Hf O O Hf Hf O O Hf O Hf Hf O Hf O O O Hf O O O Hf O O O O O O Hf Hf O O O Al O Ce O Ce Al O O Ce Al O O O Ce Al O O O O O Ce O O Al O Al O O O Ce O", "tags": "010100001111110111111101100110010010111010000111100000100001010011010010121221122121122112221112211121211111221211112211122212121221221222121222111111111111111111111111111111111", "positions_angstrom": [[3.743, 9.258, 7.165], [4.545, 4.242, 10.675], [0.996, 9.025, 6.324], [5.84, 1.98, 10.638], [5.669, 6.847, 7.332], [3.729, 0.395, 7.379], [1.188, 6.043, 6.004], [9.689, 3.949, 5.773], [6.086, 7.47, 16.799], [0.986, 1.778, 12.425], [5.657, 5.718, 12.591], [0.253, 0.942, 9.367], [1.505, 8.099, 10.401], [0.588, 5.029, 11.499], [6.398, 7.084, 8.757], [4.65, 6.206, 19.429], [1.886, 4.069, 11.488], [6.833, 6.776, 12.36], [0.186, 5.012, 9.946], [7.258, 10.443, 10.691], [3.705, 8.566, 16.779], [0.96, 6.464, 12.241], [3.985, 4.706, 6.126], [8.898, 9.422, 12.448], [7.267, 1.449, 10.087], [5.349, 4.508, 5.2], [6.988, 3.467, 7.034], [0.767, 2.372, 9.907], [8.454, 2.275, 10.797], [10.188, 5.199, 8.439], [9.614, 4.097, 7.4], [9.878, 0.044, 10.372], [8.946, 6.193, 8.723], [3.477, 3.138, 6.364], [2.769, 8.642, 12.653], [4.702, 2.614, 8.446], [4.242, 5.155, 12.009], [5.488, 4.718, 19.678], [4.549, 2.743, 10.092], [4.295, 1.884, 7.062], [4.755, 7.712, 15.86], [2.595, 9.152, 6.016], [4.532, 5.652, 7.376], [8.241, 4.316, 5.068], [0.747, 9.041, 7.935], [3.28, 1.966, 10.822], [2.209, 7.453, 11.729], [8.536, 8.397, 9.851], [5.281, 8.693, 14.677], [8.18, 1.117, 6.03], [0.695, 7.567, 5.657], [9.844, 1.242, 8.039], [0.072, 10.287, 5.836], [0.232, 5.026, 5.187], [1.699, 0.152, 9.438], [2.716, 5.594, 5.601], [6.854, 4.629, 5.882], [5.634, 1.477, 6.249], [7.288, 1.22, 8.44], [9.952, 4.462, 12.502], [9.772, 1.103, 6.388], [8.641, 9.626, 10.869], [5.046, 8.304, 6.829], [3.22, 8.6, 8.558], [7.573, 6.306, 10.992], [7.831, 6.981, 9.552], [6.85, 6.189, 6.392], [1.793, 9.062, 9.166], [0.929, 5.877, 7.616], [10.278, 2.436, 5.589], [1.77, 2.48, 11.202], [7.044, 1.832, 6.944], [6.325, 8.331, 12.335], [3.004, 3.03, 22.92], [9.738, 10.114, 16.384], [1.755, 6.522, 24.506], [5.858, 4.777, 24.93], [9.224, 10.005, 19.132], [2.882, 9.831, 20.848], [0.608, 4.773, 24.932], [1.755, 3.025, 24.506], [6.619, 10.096, 19.103], [8.253, 3.024, 22.92], [4.174, 8.2, 21.237], [5.213, 1.755, 17.693], [9.667, 8.272, 23.402], [7.005, 3.025, 24.506], [0.76, 10.187, 15.232], [7.955, 9.976, 20.765], [0.61, 8.273, 24.926], [4.417, 8.277, 23.402], [5.532, 10.026, 23.116], [6.866, 5.094, 20.586], [9.145, 3.381, 16.864], [8.666, 8.318, 16.175], [0.61, 1.275, 24.929], [8.252, 6.528, 22.919], [1.766, 8.061, 20.806], [4.205, 6.308, 15.373], [5.312, 1.128, 19.494], [3.051, 4.778, 24.878], [8.184, 6.657, 20.719], [0.281, 6.521, 23.116], [3.842, 1.29, 21.161], [9.913, 3.576, 15.084], [1.698, 4.921, 21.08], [3.013, 6.443, 20.683], [9.428, 8.333, 21.244], [0.283, 3.025, 23.116], [3.001, 10.024, 22.918], [6.872, 8.251, 20.961], [9.668, 4.773, 23.403], [2.202, 1.346, 17.307], [5.934, 4.574, 18.087], [10.307, 1.268, 19.378], [3.354, 0.286, 14.684], [8.302, 1.278, 24.878], [1.754, 10.023, 24.503], [0.23, 4.637, 19.736], [4.028, 10.0, 19.247], [0.781, 6.233, 15.782], [9.668, 1.275, 23.402], [5.859, 1.275, 24.931], [7.003, 6.526, 24.505], [7.779, 3.076, 20.853], [3.052, 8.275, 24.876], [2.849, 3.137, 20.83], [3.052, 1.277, 24.871], [4.26, 4.696, 21.206], [8.299, 4.776, 24.874], [4.417, 4.776, 23.403], [9.326, 4.693, 21.301], [8.303, 8.276, 24.878], [8.252, 10.026, 22.92], [2.398, 10.16, 16.343], [5.531, 3.025, 23.117], [3.002, 6.525, 22.919], [5.86, 8.278, 24.929], [6.032, 0.737, 13.912], [0.279, 10.024, 23.116], [6.853, 1.196, 20.989], [4.42, 1.275, 23.4], [7.006, 10.025, 24.507], [5.531, 6.527, 23.115], [1.223, 10.473, 19.981], [9.748, 6.344, 19.407], [6.516, 2.293, 14.655], [3.626, 4.446, 13.318], [7.512, 9.192, 14.081], [7.384, 2.634, 16.289], [4.33, 10.084, 13.137], [1.67, 5.501, 17.08], [0.853, 9.194, 17.498], [5.816, 3.092, 20.063], [0.276, 8.319, 19.288], [3.986, 4.63, 14.998], [7.564, 7.232, 18.786], [8.559, 5.416, 16.575], [7.908, 6.778, 13.63], [5.557, 8.242, 19.042], [5.847, 3.212, 17.035], [9.324, 1.308, 21.174], [1.817, 6.189, 18.75], [3.363, 3.383, 18.964], [1.023, 2.688, 20.151], [8.596, 0.342, 14.887], [9.76, 5.707, 14.505], [5.231, 3.402, 15.356], [7.632, 2.966, 13.508], [7.79, 6.972, 17.046], [2.826, 4.289, 16.362], [2.402, 3.019, 17.539], [0.732, 4.0, 17.746], [9.004, 3.195, 19.173], [9.827, 1.444, 17.368], [9.367, 2.214, 12.855], [3.412, 6.428, 11.408]]}, "structure_after_r2SCAN": {"cell_angstrom": [10.5, 10.5, 30.0], "elements": "Si O Si O Si O Si Si O O O Si O Si O O O Si O O O O Si O Si O O O O Si O O O O O O Si Si Si Si Si O O O O O Si O O O O O O O O O Si O O O Si Si O O O Si O Si O O Si Si O O Hf Hf O O Hf O Hf O O O O Hf Hf O Hf O Hf O O Hf O O O O O Hf O Hf O O O O Hf O O O O Hf O O Hf O O Hf Hf O O Hf O Hf Hf O Hf O O O Hf O O O Hf O O O O O O Hf Hf O O O Al O Ce O Ce Al O O Ce Al O O O Ce Al O O O O O Ce O O Al O Al O O O Ce O", "tags": "010100001111110111111101100110010010111010000111100000100001010011010010121221122121122112221112211121211111221211112211122212121221221222121222111111111111111111111111111111111", "positions_angstrom": [[3.743, 9.258, 7.165], [4.478, 4.28, 10.56], [0.996, 9.025, 6.324], [5.889, 2.07, 10.635], [5.669, 6.847, 7.332], [3.729, 0.395, 7.379], [1.188, 6.043, 6.004], [9.689, 3.949, 5.773], [6.046, 7.258, 16.513], [1.055, 1.691, 12.393], [5.608, 5.662, 12.499], [0.252, 0.922, 9.366], [1.466, 8.03, 10.37], [0.542, 4.945, 11.47], [6.398, 7.084, 8.757], [4.527, 5.924, 19.2], [1.858, 4.027, 11.479], [6.796, 6.696, 12.267], [0.179, 4.956, 9.925], [7.297, 10.527, 10.782], [3.697, 8.339, 16.654], [0.854, 6.384, 12.224], [3.985, 4.706, 6.126], [8.908, 9.231, 12.38], [7.292, 1.497, 10.068], [5.349, 4.508, 5.2], [6.988, 3.467, 7.034], [0.801, 2.345, 9.885], [8.519, 2.327, 10.689], [10.188, 5.199, 8.439], [9.614, 4.097, 7.4], [9.862, 0.05, 10.393], [8.946, 6.193, 8.723], [3.477, 3.138, 6.364], [2.558, 8.573, 12.701], [4.702, 2.614, 8.446], [4.188, 5.108, 11.938], [5.336, 4.418, 19.459], [4.566, 2.756, 10.068], [4.295, 1.884, 7.062], [4.667, 7.487, 15.65], [2.595, 9.152, 6.016], [4.532, 5.652, 7.376], [8.241, 4.316, 5.068], [0.747, 9.041, 7.935], [3.321, 1.955, 10.803], [2.088, 7.388, 11.733], [8.459, 8.441, 9.762], [5.103, 8.458, 14.434], [8.18, 1.117, 6.03], [0.695, 7.567, 5.657], [9.844, 1.242, 8.039], [0.072, 10.287, 5.836], [0.232, 5.026, 5.187], [1.688, 0.103, 9.496], [2.716, 5.594, 5.601], [6.854, 4.629, 5.882], [5.634, 1.477, 6.249], [7.288, 1.22, 8.44], [9.899, 4.337, 12.43], [9.772, 1.103, 6.388], [8.626, 9.601, 10.845], [5.046, 8.304, 6.829], [3.22, 8.6, 8.558], [7.613, 6.251, 10.946], [7.828, 6.98, 9.524], [6.85, 6.189, 6.392], [1.783, 9.026, 9.165], [0.929, 5.877, 7.616], [10.278, 2.436, 5.589], [1.8, 2.436, 11.18], [7.044, 1.832, 6.944], [6.304, 8.252, 12.178], [2.851, 2.727, 22.674], [9.733, 9.901, 16.183], [1.603, 6.219, 24.26], [5.706, 4.473, 24.684], [9.103, 9.724, 18.863], [2.744, 9.531, 20.613], [0.456, 4.47, 24.687], [1.603, 2.721, 24.26], [6.49, 9.803, 18.853], [8.101, 2.72, 22.674], [4.039, 7.909, 20.986], [5.088, 1.453, 17.463], [9.514, 7.969, 23.156], [6.853, 2.722, 24.261], [0.793, 9.995, 15.075], [7.825, 9.669, 20.505], [0.458, 7.97, 24.68], [4.265, 7.973, 23.156], [5.38, 9.723, 22.871], [6.727, 4.793, 20.36], [9.056, 3.147, 16.682], [8.642, 8.117, 16.027], [0.458, 0.972, 24.683], [8.1, 6.224, 22.674], [1.628, 7.77, 20.558], [4.063, 6.08, 15.25], [5.188, 0.823, 19.266], [2.899, 4.475, 24.632], [8.029, 6.362, 20.469], [0.129, 6.218, 22.871], [3.712, 0.993, 20.919], [9.853, 3.386, 14.924], [1.576, 4.622, 20.865], [2.872, 6.16, 20.429], [9.28, 8.034, 20.992], [0.131, 2.722, 22.87], [2.849, 9.721, 22.672], [6.722, 7.957, 20.716], [9.516, 4.469, 23.157], [2.045, 1.102, 17.262], [5.811, 4.296, 17.876], [10.209, 0.969, 19.156], [3.389, 0.192, 14.679], [8.15, 0.975, 24.632], [1.602, 9.72, 24.257], [0.094, 4.343, 19.55], [3.883, 9.714, 19.003], [0.706, 6.062, 15.648], [9.516, 0.972, 23.156], [5.707, 0.971, 24.686], [6.851, 6.222, 24.259], [7.649, 2.774, 20.613], [2.9, 7.972, 24.631], [2.723, 2.845, 20.599], [2.899, 0.973, 24.625], [4.144, 4.402, 20.965], [8.147, 4.473, 24.629], [4.265, 4.473, 23.157], [9.182, 4.387, 21.073], [8.15, 7.972, 24.632], [8.099, 9.723, 22.675], [2.38, 9.961, 16.254], [5.379, 2.722, 22.872], [2.85, 6.222, 22.674], [5.708, 7.974, 24.683], [6.013, 0.513, 13.808], [0.127, 9.72, 22.87], [6.721, 0.883, 20.76], [4.267, 0.972, 23.155], [6.853, 9.722, 24.261], [5.379, 6.224, 22.869], [1.069, 10.166, 19.802], [9.615, 6.032, 19.174], [6.477, 2.087, 14.489], [3.631, 4.265, 13.184], [7.422, 9.082, 13.958], [7.299, 2.388, 16.131], [4.199, 9.952, 13.035], [1.596, 5.267, 16.897], [0.822, 8.96, 17.324], [5.693, 2.784, 19.828], [0.132, 8.012, 19.041], [3.916, 4.395, 14.87], [7.455, 6.972, 18.551], [8.467, 5.2, 16.363], [7.814, 6.672, 13.574], [5.403, 7.96, 18.775], [5.738, 2.924, 16.855], [9.193, 1.024, 20.931], [1.735, 5.96, 18.552], [3.274, 3.186, 18.756], [0.923, 2.399, 19.895], [8.593, 0.179, 14.736], [9.666, 5.542, 14.375], [5.164, 3.163, 15.175], [7.599, 2.766, 13.369], [7.724, 6.769, 16.819], [2.717, 4.028, 16.174], [2.27, 2.784, 17.368], [0.626, 3.784, 17.545], [8.891, 2.926, 18.944], [9.75, 1.218, 17.155], [9.372, 2.052, 12.727], [3.331, 6.406, 11.447]]}, "run_times": ["melt and quench of 2 cells with the learned potential PET-MAD, 64 runs (177 atoms): 2,208 to 4,843 s each on 4 vCPUs (AMD EPYC, Intel Xeon).", "r²SCAN relaxation, 127 runs (177 atoms): 506 to 12,526 s each on 16 vCPUs (AMD EPYC, Intel Xeon).", "HSE06 single point, 4 runs (177 atoms): 598 to 713 s each on 16 vCPUs (AMD EPYC).", "r²SCAN relaxation, with no result as it passed its time limit: 21,604 s on 16 vCPUs (AMD EPYC)."]}